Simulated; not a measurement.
{"film": "organosilicate glass (SiCOH) with CH₂ as a quarter of its bridges", "gas": "Cl₂", "method": "Plane-wave PAW DFT in VASP 6.6.1, at Γ, in fixed periodic cells with one neutral molecule or atom of the gas. The learned potential PET-MAD-S 1.6, with D3, proposed the sites and paths, and chose the optimiser's steps. Any structure here was then relaxed on r²SCAN+rVV10's own forces, with a cutoff of 400 eV and VASP's standard PAW datasets for most non-metals. Those settings also gave the vibrations, and leave multiple bonds such as N₂'s about 1% too long. Energies are single points at those structures, with more accurate datasets and a cutoff of 600 eV, in r²SCAN+rVV10, rev-vdW-DF2, PBE0-D3(BJ) and r²SCAN. The last lacks long-range dispersion, and any of them may prefer another site or path than the first's. Spin is assumed to be absent. Energies have no zero-point or thermal term, unless they say so.", "cells": "The film is modelled by 5 periodic cells, with no surface, which were chosen from 12 for a low energy and a wide gap. Each was built from chosen groups, with no dangling bond, by Wooten, Winer and Weaire's bond switching on our own rough springs, at a chosen 1.75 g/cm³, so its chemistry is assumed, and a deposited film has more defects. The learned potential PET-MAD-S 1.6 then relaxed each, with or without a brief anneal, and kept whichever of 50 or more local disturbances lowered it, and r²SCAN+rVV10 relaxed it to zero stress. This case tried 5 of them, with their atoms relaxed again in VASP.", "check_against_measurements": "This case has no verdict of its own. r²SCAN+rVV10's medians, with zero-point energy, were compared with measurements by marks that were set beforehand. For He, Ne, H₂, O₂, Ar and N₂ in plain, melt-quenched amorphous SiO₂ they're 0.07 eV from silica glass's heats of solution on average, and five bind too strongly. That passes the mark of 0.1 eV, but is 64% of their mean size, so it shows little more than that they're small. SiO₂ of ordinary density that was built by bond switching does the same.", "known_errors": "These are in r²SCAN+rVV10, with percentages of the values' mean size. A case's cells scatter by 0.12 eV (33%) on average, as a standard deviation, so a median of five is itself rough. In cells of 22 films, nearly all of light elements, eight k-points, relaxing at the final settings, or single points in a second code (our DFT code) each moved the value by at most 0.006 eV (under 2%) on average, as did eight copies of the cell with one molecule, in the learned potential. A harder search from another seed found a site more than 0.05 eV lower in 1 of 30 cells, by 0.38 eV (57% of that one).", "film_alone": {"atoms_in_a_cell": {"Si": 32, "C": 16, "O": 48, "H": 32}, "density_g_per_cm3": 1.84, "median_gap_at_Γ_eV": {"r²SCAN+rVV10": 5.43, "rev-vdW-DF2": 4.61, "PBE0-D3(BJ)": 7.08, "r²SCAN": 5.59}}, "definitions": "A cell's energy of solution is that of moving one molecule or atom from the vacuum to the lowest site found in that cell, and is negative where it binds. The gas has to stay whole, with no new covalent bond, though it may bind to a metal's ion, and H₂O, NH₃, HF and H₂ to any cation. The potential relaxed it from dozens of starts in each cell, and r²SCAN+rVV10 from the lowest few of those. A real film also has rare sites that cells so small lack, which could hold the first of a gas more tightly. The gas's vibrations are harmonic, with the film held. One whose force constant is negative or under 0.05 eV/Å² is listed as soft, and is raised to that wherever it's used. The film's strain energy is that of its atoms as they stand, with the gas taken away, minus the relaxed film's. Two of the film's atoms count as bonded up to 0.33 Å beyond their covalent radii's sum, but not a metal to a metal, Si or Ge, nor two cations that only share an edge. A bond is listed as broken or made only if their distance also changes by more than 0.5 Å.", "cells_with_a_value": 5, "doubts": ["Some of these results are doubtful; see the notes after them."], "free_gas_in_r²SCAN+rVV10": {"bonds_Å": [1.98], "wavenumbers_per_cm": [560]}, "median_energy_of_solution_eV": {"r²SCAN+rVV10": -0.55, "rev-vdW-DF2": -0.56, "PBE0-D3(BJ)": -0.5, "r²SCAN": -0.2}, "methods_with_dispersion_agree": {"on_the_sign": true, "spread_eV": 0.06, "as_a_percent_of_r²SCAN+rVV10's": 11}, "r²SCAN+rVV10's_median_with_the_gas's_zero-point_energy_eV": -0.52, "by_cell": {"cell 1": {"energy_above_the_free_gas_eV": {"r²SCAN+rVV10": -0.55, "rev-vdW-DF2": -0.5, "PBE0-D3(BJ)": -0.49, "r²SCAN": -0.14}, "r²SCAN+rVV10": {"zero-point_energy_above_the_free_gas's_eV": 0.02, "gas's_wavenumbers_per_cm": [60, 80, 90, 100, 110, 520], "gas's_bonds_Å": [1.997], "nearest_contacts_Å": "Cl···O 2.66, Cl···H 2.81, Cl···H 2.83, Cl···H 2.89, Cl···H 2.95, Cl···H 3.07", "gas's_Bader_charge": -0.04, "from_its_centre_to_the_untouched_film's_nearest_atom_Å": 2.84, "film's_largest_move_Å": "H 0.29", "film's_strain_energy_eV": 0.04, "film's_bonds_changed": "none", "gas's_atoms_from_its_centre_Å": "Cl -0.65 0.64 -0.41; Cl 0.65 -0.64 0.41", "film's_atoms_within_4_Å_of_that_centre": "H -0.56 -0.97 -2.81; H 2.61 0.49 -1.49; H -2.33 0.82 1.84; H 0.01 1.85 2.76; O -1.21 -3.12 -0.53; H -0.23 -0.99 3.33; O 1.64 3.05 -0.63; H -2.72 -1.72 1.46; O 2.61 1.91 1.56; O -2.63 2.33 -0.94; H 3.17 -0.90 1.68; C 3.49 0.93 -1.00; Si 2.94 2.37 0.03; C -0.90 -1.95 -3.17; O 0.19 -3.47 1.68; Si -0.47 -3.30 -1.97; H 3.87 0.15 -0.32; C -3.01 1.68 1.83; H 1.73 -3.45 -0.81; Si -1.29 -3.64 1.00; H 1.86 -2.62 -2.36"}}, "cell 2": {"energy_above_the_free_gas_eV": {"r²SCAN+rVV10": -0.52, "rev-vdW-DF2": -0.47, "PBE0-D3(BJ)": -0.46, "r²SCAN": -0.11}, "r²SCAN+rVV10": {"zero-point_energy_above_the_free_gas's_eV": 0.03, "gas's_wavenumbers_per_cm": [40, 70, 80, 120, 130, 520], "gas's_bonds_Å": [1.995], "nearest_contacts_Å": "Cl···H 2.62, Cl···H 2.67, Cl···O 2.81, Cl···H 3.13, Cl···O 3.17, Cl···C 3.31", "gas's_Bader_charge": -0.02, "from_its_centre_to_the_untouched_film's_nearest_atom_Å": 2.44, "film's_largest_move_Å": "H 0.17", "film's_strain_energy_eV": 0.04, "film's_bonds_changed": "none", "gas's_atoms_from_its_centre_Å": "Cl 0.67 0.27 -0.69; Cl -0.67 -0.27 0.69", "film's_atoms_within_4_Å_of_that_centre": "H 0.67 -2.40 -0.42; H 1.50 0.07 2.13; H 1.34 1.81 1.95; C 1.66 1.02 2.65; C 0.26 -3.41 -0.29; O -1.33 2.98 -1.09; O -2.25 -2.35 -1.50; H 0.04 -3.51 0.78; O -3.54 -0.27 -0.68; O -3.12 1.99 0.64; O 2.49 1.09 -2.67; H -1.13 2.28 2.88"}}, "cell 3": {"energy_above_the_free_gas_eV": {"r²SCAN+rVV10": -0.6, "rev-vdW-DF2": -0.59, "PBE0-D3(BJ)": -0.57, "r²SCAN": -0.26}, "r²SCAN+rVV10": {"zero-point_energy_above_the_free_gas's_eV": 0.02, "gas's_wavenumbers_per_cm": [30, 40, 70, 90, 90, 510], "gas's_bonds_Å": [2.002], "nearest_contacts_Å": "Cl···O 2.70, Cl···H 2.73, Cl···H 3.03, Cl···H 3.08, Cl···H 3.14, Cl···H 3.19", "gas's_Bader_charge": -0.04, "from_its_centre_to_the_untouched_film's_nearest_atom_Å": 3.21, "film's_largest_move_Å": "H 0.06", "film's_strain_energy_eV": 0.01, "film's_bonds_changed": "none", "gas's_atoms_from_its_centre_Å": "Cl 0.96 -0.23 0.17; Cl -0.96 0.23 -0.17", "film's_atoms_within_4_Å_of_that_centre": "H -0.90 -1.76 -2.52; H 1.31 0.61 -3.00; H -1.85 -1.13 2.57; H -1.64 -2.95 0.55; H -0.21 -3.45 -0.33; H 2.63 1.35 -2.07; H -3.52 -0.64 -0.50; H -0.77 -0.16 3.54; O 3.64 -0.59 0.28; H -3.22 2.20 0.23; H -2.37 2.00 2.41; C 2.39 0.84 -3.01; C -1.25 -3.73 -0.11; H 2.78 0.83 2.67; H 2.17 -3.32 0.04; H -3.31 -0.27 -2.20"}}, "cell 4": {"energy_above_the_free_gas_eV": {"r²SCAN+rVV10": -0.53, "rev-vdW-DF2": -0.56, "PBE0-D3(BJ)": -0.5, "r²SCAN": -0.2}, "r²SCAN+rVV10": {"zero-point_energy_above_the_free_gas's_eV": 0.02, "gas's_wavenumbers_per_cm": [30, 50, 80, 100, 110, 500], "gas's_bonds_Å": [2.008], "nearest_contacts_Å": "Cl···H 2.42, Cl···O 2.58, Cl···H 2.85, Cl···H 2.93, Cl···H 2.94, Cl···H 2.96", "gas's_Bader_charge": -0.05, "from_its_centre_to_the_untouched_film's_nearest_atom_Å": 2.85, "film's_largest_move_Å": "H 0.20", "film's_strain_energy_eV": 0.03, "film's_bonds_changed": "none", "gas's_atoms_from_its_centre_Å": "Cl -0.53 0.62 0.59; Cl 0.53 -0.62 -0.59", "film's_atoms_within_4_Å_of_that_centre": "H 1.43 2.33 -0.84; H 1.02 -0.39 2.87; H -3.17 -0.16 -0.40; H 3.14 0.35 -1.15; H -2.08 2.09 1.73; O 1.92 -2.11 -2.16; H 1.67 2.07 -2.57; C 1.67 2.84 -1.78"}}, "cell 5": {"energy_above_the_free_gas_eV": {"r²SCAN+rVV10": -0.62, "rev-vdW-DF2": -0.63, "PBE0-D3(BJ)": -0.6, "r²SCAN": -0.31}, "r²SCAN+rVV10": {"zero-point_energy_above_the_free_gas's_eV": 0.02, "gas's_wavenumbers_per_cm": [30, 40, 50, 90, 90, 520], "gas's_bonds_Å": [2.002], "nearest_contacts_Å": "Cl···O 2.90, Cl···O 2.96, Cl···H 3.08, Cl···H 3.13, Cl···H 3.16, Cl···H 3.21", "gas's_Bader_charge": -0.03, "from_its_centre_to_the_untouched_film's_nearest_atom_Å": 3.25, "film's_largest_move_Å": "H 0.08", "film's_strain_energy_eV": 0.01, "film's_bonds_changed": "none", "gas's_atoms_from_its_centre_Å": "Cl 0.04 0.99 -0.12; Cl -0.04 -0.99 0.12", "film's_atoms_within_4_Å_of_that_centre": "H -2.56 1.12 1.62; H 2.45 1.10 2.34; H -2.46 -0.28 2.66; H -2.96 -1.28 -1.73; H 0.53 2.27 -2.88; H -2.67 2.49 -0.75; H -0.34 3.23 2.15; O -0.01 -3.89 0.20; C -3.13 0.55 2.37; O 0.12 3.94 -0.39"}}}, "notes_on_the_results": {"doubts": ["The gas broke up or bonded to the film in 186 of the learned potential's 856 relaxations to a site. Those runs are left out. Many starts force it into tight places, so that share isn't a likelihood. Such a reaction could hold it more tightly, or carry it through in another form."]}, "run_times": ["r²SCAN+rVV10 relaxation and vibrations of the free gas, in VASP (2 atoms): 328 s on 16 vCPUs (AMD EPYC).", "single points in r²SCAN+rVV10, then rev-vdW-DF2, then r²SCAN, then PBE0-D3(BJ), in VASP, 13 runs (2 to 130 atoms): 321 to 1,936 s each on 16 vCPUs (AMD EPYC, Intel Xeon).", "r²SCAN+rVV10 relaxation of the film alone, in VASP, 7 runs (128 atoms): 177 to 522 s each on 16 vCPUs (AMD EPYC, Intel Xeon).", "the search for sites and paths with the learned potential PET-MAD-S 1.6, 5 runs (130 atoms): 1,046 to 4,798 s each on 16 vCPUs (AMD EPYC, Intel Xeon).", "r²SCAN+rVV10 relaxation of the gas at a site, in VASP, 18 runs (130 atoms): 186 to 609 s each on 16 vCPUs (AMD EPYC, Intel Xeon).", "single points in r²SCAN+rVV10, in VASP, 7 runs (128 atoms): 267 to 434 s each on 16 vCPUs (AMD EPYC).", "r²SCAN+rVV10 vibrations of the gas in the held film, in VASP, 7 runs (130 atoms): 594 to 939 s each on 16 vCPUs (AMD EPYC, Intel Xeon).", "r²SCAN+rVV10 search for the saddle at a top, in VASP, 10 runs (130 atoms): 391 to 3,018 s each on 16 vCPUs (AMD EPYC, Intel Xeon).", "r²SCAN+rVV10 relaxations from both sides of the highest top, in VASP, 2 runs (130 atoms): 1,665 to 1,836 s each on 16 vCPUs (AMD EPYC)."]}